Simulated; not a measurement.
{"formula": "Cs3RbNp2Te6", "space_group": "C2/m", "property": "Mössbauer parameters", "of": {"nucleus": "237Np"}, "method": {"name": "r²SCAN+rVV10", "program": "dft", "known_error": "In our tests its isomer shifts missed 6 measured ones by 6 mm/s on average, of a range of 92."}, "notes": ["The parameters are for atoms at rest. They are calculated with harder PAW data than usual. Velocities are for the γ ray of 59.54 keV. The coupling is eQVzz, for the ground level's tabulated quadrupole moment Q of +3886 mb (Stone, IAEA, INDC(NDS)-0833, 2021).", "The isomer shift is against NpAl₂, from the density at the nucleus by a straight line that is fitted to the measured shifts of 6 sites. So few sites, of which only one is in a metal, make the known error itself unsure. The one of Np(VI) was missed by 16 mm/s when it was left out of the fit. We haven't compared this nucleus's calculated couplings with measured ones.", "Spin–orbit coupling is left out, which can move the gradients at and beside Np and Te. In our tests it moved some heavy elements' by next to nothing, and Bi's in Bi₂Se₃ by over half.", "The gradients are those of the magnetic state, whose order, uneven filling of the orbitals or slight distortion can give a site a gradient or an asymmetry that the structure's symmetry forbids.", "The remaining notes are on the crystal's structure and ground state.", "A partly filled 5f shell has several states in r²SCAN, and a calculation can end in one that is up to 0.1 eV per atom above the lowest, with another gap and another ranking of the magnetic orders.", "The ground state's moments on neptunium are the spins alone, without the orbital moments that spin–orbit coupling brings. The real moments on neptunium, and their order, may be quite different, or they may vanish.", "With moments on an open 5f shell, the gap in r²SCAN+rVV10 was typically one to two thirds of HSE06's in our tests, both without spin–orbit coupling, which may narrow them.", "With spin–orbit coupling a gap in r²SCAN+rVV10 is usually too narrow, so it needn't be nearer the real one than the gap without.", "r²SCAN+rVV10 can choose the wrong magnetic order, or give one to a crystal that really has none."], "caution": "The crystal's structure or ground state is in some doubt; see the notes after the results.", "structure": {"cell": {"a": 22.111, "b": 4.653, "c": 10.509, "beta": 107.94}, "sites": [["Cs", "2a", 0, 0, 0], ["Cs", "4i", 0.3485, 0, 0.667], ["Rb", "2c", 0, 0, 0.5], ["Np", "4i", 0.3282, 0, 0.1635], ["Te", "4i", 0.1752, 0, 0.644], ["Te", "4i", 0.1803, 0, 0.0467], ["Te", "4i", 0.4664, 0, 0.2362]], "relaxed_in": "r²SCAN+rVV10", "starting_structure": "a calculated one from the Alexandria database"}, "values": {"sites": {"Np": {"isomer_shift_mm_per_s": 5, "quadrupole_coupling_mm_per_s": null}}}, "ground_state": {"method": "r²SCAN+rVV10", "program": "dft", "energy_above_hull_meV_per_atom": 61, "magnetic_order": "antiferromagnetic"}, "notes_on_the_results": {"notes": ["At Np the calculation gives a quadrupole coupling eQVzz of −14.58 mm/s, from Vzz = −7.45 towards a neighbouring Te and η = 0.87, with Vzz in 10²¹ V/m².", "No quadrupole coupling is given as a value, since the f shell may be partly filled, and this calculation can't be relied on for which of its orbitals are filled.", "No hyperfine field is given, since at Np it usually comes mostly from the 5f electrons' orbital moment, which needs spin–orbit coupling.", "The remaining notes are on the crystal's structure and ground state.", "Against the structure on which the magnetic orders were first compared, the lowest one's relaxation strains the crystal by up to 1.3%.", "The ground state's band edges weren't searched for again with spin–orbit coupling, so its gap with that may be too wide."]}, "run_times": {"this_property": ["r²SCAN+rVV10 single point with electric field gradients (24 atoms, 96 k-points, spin-polarised, 800 eV cutoff): 39 min on 32 vCPUs (Intel Xeon)."]}}